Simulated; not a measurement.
{"formula": "Cs3RbAu2P2", "space_group": "Pm", "property": "spin–orbit splittings at the band edges", "method": {"name": "r²SCAN with spin–orbit coupling", "program": "dft", "known_error": "In our tests on 11 semiconductors with no atom heavier than tellurium, r²SCAN's split-off energies were typically 5% under the measured ones (in Carrier and Wei, arXiv:cond-mat/0403409), while its gaps are usually too narrow, and its spin splittings have had only one test against measurement (Sakano et al., arXiv:1205.3005)."}, "notes": ["The bands, and so the gap, were made self-consistent with spin–orbit coupling, with no atom moved.", "Coordinates of k are in the reciprocal axes of the conventional cell."], "caution": "The crystal's structure or ground state is in some doubt; see the notes after the results.", "structure": {"cell": {"a": 6.683, "b": 6.459, "c": 6.463, "beta": 109.11}, "sites": [["Cs", "1a", 0, 0, 0], ["Cs", "1a", 0.3375, 0, 0.6488], ["Cs", "1b", 0.6483, 0.5, 0.9298], ["Rb", "1b", 0.3167, 0.5, 0.2767], ["Au", "2c", 0.82, 0.2495, 0.4641], ["P", "1a", 0.5819, 0, 0.2368], ["P", "1b", 0.0652, 0.5, 0.6798]], "relaxed_in": "r²SCAN+rVV10", "starting_structure": "a calculated one from the Open Quantum Materials Database"}, "values": {"r²SCAN_gap_without_the_coupling_eV": 0.9, "r²SCAN_gap_with_the_coupling_eV": 0.84, "valence_top_at": "Γ", "conduction_bottom_at": "zone-boundary point k = (0.5, 0, 0)", "valence_spin_splitting_meV": 0, "valence_spin_splitting_coefficient_α_eV_Å": 0.07, "conduction_spin_splitting_meV": 0, "conduction_spin_splitting_coefficient_α_eV_Å": 0.13}, "ground_state": {"method": "r²SCAN+rVV10", "program": "dft", "energy_above_hull_meV_per_atom": 5, "magnetic_order": "none"}, "notes_on_the_results": {"notes": ["Without the coupling, neither edge is a threefold level that lies clear of the other bands, so no split-off energy is given.", "Spins at the valence edge: the band's two branches lie within 1 meV of each other. Near Γ they part by 2αk, with a linear coefficient α of 0.07 eV Å roughly along [3 0 2], under 0.05 along [0 1 0], and next to nothing at right angles to both. The spins mix Rashba's pattern with Dresselhaus's. Their component along any one axis makes up at most 81% of their squared length, with each direction of k weighted by its splitting squared. Rashba's pattern makes up 67% of the spins' squared length, with the same weights.", "Spins at the conduction edge: the band's two branches lie within 1 meV of each other. Near the zone-boundary point k = (0.5, 0, 0) they part by 2αk, with a linear coefficient α of 0.13 eV Å roughly along [1 0 0] and next to nothing across it. The spins keep mostly to one axis, along [0 1 0]. Their component along it makes up 97% of their squared length, with each direction of k weighted by its splitting squared. Rashba's pattern makes up 66% of the spins' squared length, with the same weights.", "The remaining notes are on the crystal's structure and ground state.", "At its size, the gap in r²SCAN+rVV10 is typically 20 to 40% too narrow, by our tests, and can be under half the real one."]}, "run_times": {"this_property": ["r²SCAN single point, 2 runs (8 atoms): 5 s (36 k-points) and 46 s (150 k-points) on 4 vCPUs.", "r²SCAN single point with band energies (8 atoms, 96 k-points, bands at 180 k-points): 20 s on 16 vCPUs (Intel Xeon).", "r²SCAN single point with band energies (8 atoms, 96 k-points, bands at 27 k-points): 26 s on 4 vCPUs (Intel Xeon).", "r²SCAN+SOC single point with band energies (8 atoms, 72 k-points, with a search for the band edges over many further k-points): 47 s on 16 vCPUs (Intel Xeon).", "Together these used 23 vCPU-minutes."]}}